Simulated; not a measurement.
{"formula": "Rh3CuZn4", "space_group": "I4/mmm", "property": "electric field gradients and quadrupole couplings", "method": {"name": "r²SCAN", "program": "dft", "known_error": "In our tests on 74 crystals, 83 quadrupole couplings of various elements lay typically 10% from the measured ones, and within 25% four times in five, though small ones can be far off."}, "notes": ["The gradients are for atoms at rest. Vzz is the tensor's principal value of largest size. A coupling is the size of eQVzz/h, for the isotope's tabulated quadrupole moment Q (Stone, IAEA, INDC(NDS)-0833, 2021). A site's number counts its element's sites in the structure's order."], "caution": "Some of these results are doubtful; see the notes after them.", "values": {"sites": {"Rh1": {"Vzz_1e21_V_per_m2": -4.54, "asymmetry": 0.0}, "Rh2": {"Vzz_1e21_V_per_m2": 1.5, "asymmetry": 0.0}, "Cu": {"Vzz_1e21_V_per_m2": -0.72, "asymmetry": 0.0, "Vzz_axis": "along c", "isotope": "63Cu", "quadrupole_coupling_size_MHz": 3.84, "highest_NQR_line_MHz": 1.92}, "Zn": {"Vzz_1e21_V_per_m2": -1.41, "asymmetry": 0.55, "isotope": "67Zn", "quadrupole_coupling_size_MHz": 4.15, "highest_NQR_line_MHz": 1.18}}}, "structure": {"cell": {"a": 4.206, "c": 11.84}, "sites": [["Rh", "2a", 0, 0, 0], ["Rh", "4e", 0, 0, 0.2516], ["Cu", "2b", 0, 0, 0.5], ["Zn", "8g", 0, 0.5, 0.1254]], "relaxed_in": "r²SCAN", "starting_structure": "a calculated one from the Alexandria database"}, "ground_state": {"method": "r²SCAN", "program": "dft", "energy_above_hull_meV_per_atom": 0, "magnetic_order": "none"}, "notes_on_the_results": {"notes": ["By Löwdin's projections, Cu's d orbitals hold 9.82 electrons, and dxy + dx²−y² − (dxz + dyz)/2 − dz² is 0.00, with z along the axis of Vzz. These counts move charge from anions to cations, so they compare only between sites with like neighbours, and to about 0.03 electron. A positive imbalance makes Vzz more positive, but uneven p orbitals, which aren't counted, often outweigh it.", "At Rh1, Rh2 and Zn, a coarser mesh of k-points may change the gradient by up to a quarter, or by 0.04 × 10²¹ V/m² where it is small."]}, "run_times": {"this_property": ["r²SCAN single point with electric field gradients (8 atoms, 4,000 k-points): 16 s on 16 vCPUs (AMD EPYC).", "r²SCAN single point with electric field gradients (8 atoms, 1,944 k-points): 32 s on 4 vCPUs (AMD EPYC).", "r²SCAN single point (8 atoms, 864 k-points): 28 s on 4 vCPUs (AMD EPYC).", "Together these used 8.3 vCPU-minutes."]}}